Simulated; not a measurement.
{"formula": "Zr4SbAs2P", "space_group": "P-6m2", "property": "Bader charges", "method": {"name": "r²SCAN, with Bader's analysis of the density", "program": "our DFT code", "known_error": "In our tests on over 100 crystals, our DFT code's and VASP's mean charges of an element differed by 0.01 e in the median, and by about 0.3 e at most, in perchlorates, where our DFT code's match a calculation with all the electrons."}, "notes": ["Sites are numbered by element in the order of the structure's list, and are given only where an element's atoms differ by 0.05 e or more.", "A Bader charge is not an oxidation state: in a salt it's usually smaller, and in an alloy it also counts how the atoms share the space.", "Our own script averages the atoms' charges, and gives any maximum of the density on a bond between two like atoms of a non-metal or metalloid to those atoms.", "Electrons between the atoms, as in an electride, count as an atom's unless the density has a maximum there.", "The values leave out spin–orbit coupling."], "structure": {"cell": {"a": 3.844, "c": 13.14}, "sites": [["Zr", "2g", 0, 0, 0.3755], ["Zr", "2h", "1/3", "2/3", 0.1479], ["Sb", "1a", 0, 0, 0], ["As", "2i", "2/3", "1/3", 0.2603], ["P", "1d", "1/3", "2/3", 0.5]], "relaxed_in": "r²SCAN", "starting_structure": "a calculated one from the Open Quantum Materials Database"}, "values": {"mean_charges_e": {"Zr": 1.61, "Sb": -1.31, "As": -1.75, "P": -1.63}, "charges_of_unlike_sites_e": {"Zr1": 1.68, "Zr2": 1.55}, "mean_basin_volumes_Å3": {"Zr": 14.7, "Sb": 31.7, "As": 25.8, "P": 25.9}}, "ground_state": {"method": "r²SCAN", "program": "our DFT code", "energy_above_hull_meV_per_atom": 69, "magnetic_order": "none"}, "run_times": {"this_property": ["Our DFT code, r²SCAN single point with Bader charges (8 atoms, 676 k-points): 24 s on 4 vCPUs (Intel Xeon)."]}}